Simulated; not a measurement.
{"formula": "Sc3Mg2Cu", "space_group": "P4/mmm", "property": "electric field gradients and quadrupole couplings", "method": {"name": "r²SCAN", "program": "dft", "known_error": "In our tests on 74 crystals, 83 quadrupole couplings of various elements lay typically 10% from the measured ones, and within 25% four times in five, though small ones can be far off."}, "notes": ["The gradients are for atoms at rest. Vzz is the tensor's principal value of largest size. A coupling is the size of eQVzz/h, for the isotope's tabulated quadrupole moment Q (Stone, IAEA, INDC(NDS)-0833, 2021). A site's number counts its element's sites in the structure's order."], "caution": "Some of these results are doubtful; see the notes after them.", "structure": {"cell": {"a": 3.25, "c": 12.134}, "sites": [["Sc", "1a", 0, 0, 0], ["Sc", "2g", 0, 0, 0.3709], ["Mg", "2h", 0.5, 0.5, 0.1829], ["Cu", "1d", 0.5, 0.5, 0.5]], "relaxed_in": "r²SCAN", "starting_structure": "a calculated one from the Alexandria database"}, "values": {"sites": {"Sc1": {"Vzz_1e21_V_per_m2": -0.52, "asymmetry": 0.0, "isotope": "45Sc", "quadrupole_coupling_size_MHz": 2.74, "highest_NQR_line_MHz": 0.587}, "Sc2": {"Vzz_1e21_V_per_m2": 0.47, "asymmetry": 0.0, "isotope": "45Sc", "quadrupole_coupling_size_MHz": 2.52, "highest_NQR_line_MHz": 0.541}, "Mg": {"Vzz_1e21_V_per_m2": -0.77, "asymmetry": 0.0, "isotope": "25Mg", "quadrupole_coupling_size_MHz": 3.69, "highest_NQR_line_MHz": 1.11}, "Cu": {"Vzz_1e21_V_per_m2": 0.5, "asymmetry": 0.0, "Vzz_axis": "along c", "isotope": "63Cu", "quadrupole_coupling_size_MHz": 2.66, "highest_NQR_line_MHz": 1.33}}}, "ground_state": {"method": "r²SCAN", "program": "dft", "energy_above_hull_meV_per_atom": 14, "magnetic_order": "none"}, "notes_on_the_results": {"notes": ["By Löwdin's projections, Cu's d orbitals hold 9.68 electrons, and dxy + dx²−y² − (dxz + dyz)/2 − dz² is −0.01, with z along the axis of Vzz. These counts move charge from anions to cations, so they compare only between sites with like neighbours, and to about 0.03 electron. A positive imbalance makes Vzz more positive, but uneven p orbitals, which aren't counted, often outweigh it.", "At Sc1, Sc2 and Mg, a coarser mesh of k-points may change the gradient by up to a quarter, or by 0.04 × 10²¹ V/m² where it is small."]}, "run_times": {"this_property": ["r²SCAN single point with electric field gradients (6 atoms, 3,240 k-points): 15 s on 16 vCPUs (AMD EPYC).", "r²SCAN single point with electric field gradients (6 atoms, 1,452 k-points): 20 s on 4 vCPUs (AMD EPYC).", "r²SCAN single point (6 atoms, 676 k-points): 14 s on 4 vCPUs (AMD EPYC).", "Together these used 6.3 vCPU-minutes."]}}